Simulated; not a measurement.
{"formula": "NaInPaCl6", "space_group": "P-31c", "property": "magnetic ground state among collinear orders", "method": {"name": "r²SCAN+rVV10", "program": "dft", "known_error": "On compounds of Ce, Yb and the actinides in our tests, it told rightly whether a magnet has a net moment or is an antiferromagnet in 29 of 41, and gave moments to 30 of 43 that have no magnetic order. Its competing phases and elements may have used any of our builds. Put on one zero, their energies agreed within 0.13 meV per atom in nine of ten, but about one magnetic run in fifty ended in another state."}, "notes": ["The moments are spins alone, and a site's is that within a sphere whose radius is about 0.4 of its atom's shortest bond.", "The values with spin–orbit coupling rest on a further run, with no atom moved and the spins started along c. All the others leave it out.", "Few compounds of Pa have been made, so a missing competing phase is likelier than usual.", "A partly filled 5f shell has several states in r²SCAN, and a calculation can end in one that is up to 0.1 eV per atom above the lowest, with another gap and another ranking of the magnetic orders.", "The moments on protactinium are the spins alone, without the orbital moment, which opposes the spin and is usually as large or larger. The real moments on protactinium, and their order, may be quite different, or they may vanish.", "r²SCAN puts the filled 5f levels of protactinium too high and the empty ones too low, so the real gap may be much wider than r²SCAN's, as it was by 1.5 to 2 eV in our tests of three dioxides.", "With spin–orbit coupling a gap in r²SCAN+rVV10 is usually too narrow, so it needn't be nearer the real one than the gap without."], "caution": "Some of these results are doubtful; see the notes after them.", "values": {"magnetic_order": "ferromagnetic", "kind_of_order_is_decided_in_this_method": false, "net_moment_μB_per_formula_unit": 1.0, "magnetisation_T": 0.041, "site_moments_μB": {"Pa": 0.93}, "with_spin_orbit": {"sizes_of_spin_moments_μB": {"Pa": 0.86}, "net_spin_moment_μB_per_formula_unit": 0.93}, "without_it_on_the_same_k_points": {"sizes_of_spin_moments_μB": {"Pa": 0.93}, "net_spin_moment_μB_per_formula_unit": 1.0}}, "structure": {"cell": {"a": 7.095, "c": 12.917}, "sites": [["Na", "2c", "1/3", "2/3", 0.25], ["In", "2b", 0, 0, 0], ["Pa", "2d", "2/3", "1/3", 0.25], ["Cl", "12i", 0.0132, 0.3746, 0.6325]], "relaxed_in": "r²SCAN+rVV10", "starting_structure": "a calculated one from the Alexandria database"}, "ground_state": {"method": "r²SCAN+rVV10", "program": "dft", "energy_above_hull_meV_per_atom": 18}, "notes_on_the_results": {"notes": ["The magnetic order is undecided, since the lowest states are too close to rank with confidence. One of them has opposed spins and no net moment, and the values are for another. The spins lie 7.1 Å or more apart and hardly couple, so they would be paramagnetic at all but the lowest temperatures.", "This is the lowest state found from seven collinear starts. With the full k-points, and relaxed only where that promised a gain, the best other state, in which the share of Pa–Pa pairs that are opposed is none at 7.09 Å and all at 7.65 Å, lies within 0.1 meV per Pa of it."]}}